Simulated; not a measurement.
{"formula": "Sr2AgIn4Ga3", "space_group": "P-4m2", "property": "orbital make-up of the electronic states", "method": {"name": "r²SCAN, with Löwdin's projections of the states", "program": "our DFT code", "known_error": "In our tests on 61 crystals, our DFT code and VASP agreed within 0.05 eV on a centre and 1 point on a share nine times in ten, but another choice of orbitals often changes a share by 10 to 60% of itself, and typically moves a centre by 0.1 eV, or by 0.3 for an early metal's d and 0.7 for a metal's p."}, "notes": ["Our DFT code projects the states on free atoms' orbitals, made orthogonal by Löwdin's method, and our own script averages over energy, so counts and shares are approximate.", "A shell's centre is the mean energy of the middle 80% of its filled states, over all its element's atoms, and its marks are the means around their 10% and 90% points. Its count includes its share of the bonds, so a formally empty shell has one too.", "Energies are from the Fermi level, and states are counted down to −12 eV, or −17 for In 5s, In 5p, Ga 4s and Ga 4p. A shell may have gaps between its marks, so its centre is a mean and needn't be a level. Weight in a distant band can pull a mark far out, and the centre too.", "Densities of states are of both spins, and are converged to about 5%, except beside narrow peaks and in dips. Those at the Fermi level are averaged over about 0.1 eV, so beside a steep edge they take in its tail.", "The rest of the states lies in shells that aren't named, such as most elements' outer s, or in no orbital, as between the atoms. Most metals' empty p shells aren't projected on, so their neighbours' counts and shares take in part of that weight.", "The empty d shell of Sr is projected on for the shares, and not for the counts.", "The d shell of Sr is wide enough to take in part of the neighbours' states, so its weight at the Fermi level can be too high.", "These states are calculated without spin–orbit coupling, which would split In 5p."], "structure": {"cell": {"a": 4.619, "c": 11.649}, "sites": [["Sr", "2g", 0, 0.5, 0.2471], ["Ag", "1a", 0, 0, 0], ["In", "1c", 0.5, 0.5, 0.5], ["In", "1d", 0, 0, 0.5], ["In", "2g", 0, 0.5, 0.8684], ["Ga", "1b", 0.5, 0.5, 0], ["Ga", "2g", 0, 0.5, 0.6399]], "relaxed_in": "r²SCAN", "starting_structure": "a calculated one from the Alexandria database"}, "values": {"filled_shells": {"Ag 4d": {"electrons_per_atom": 9.8, "centre_eV": -5.08, "lower_mark_eV": -5.8, "upper_mark_eV": -4.2}, "In 5s": {"electrons_per_atom": 1.1, "centre_eV": -5.87, "lower_mark_eV": -9.0, "upper_mark_eV": -1.8}, "In 5p": {"electrons_per_atom": 2.3, "centre_eV": -3.05, "lower_mark_eV": -7.7, "upper_mark_eV": -0.6}, "Ga 4s": {"electrons_per_atom": 1.2, "centre_eV": -6.5, "lower_mark_eV": -9.1, "upper_mark_eV": -2.4}, "Ga 4p": {"electrons_per_atom": 2.4, "centre_eV": -2.93, "lower_mark_eV": -6.9, "upper_mark_eV": -0.7}}, "states_at_the_fermi_level_per_eV_per_atom": 0.27, "mean_states_per_eV_per_atom_in_ranges_from_the_fermi_level": {"−1.5 to 0 eV": 0.4, "−0.3 to 0 eV": 0.34, "0 to 0.3 eV": 0.25, "0 to 1.5 eV": 0.34}, "shares_at_the_fermi_level_percent": {"In 5p": 38, "Ga 4p": 25, "Sr 4d": 19, "In 5s": 8, "Ga 4s": 3, "Ag 4d": 2, "the rest": 6}, "states_at_the_fermi_level_per_eV_per_atom_of_its_element": {"Sr 4d": 0.25, "Ag 4d": 0.054, "In 5s": 0.05, "In 5p": 0.25, "Ga 4s": 0.024, "Ga 4p": 0.22}}, "ground_state": {"method": "r²SCAN", "program": "our DFT code", "energy_above_hull_meV_per_atom": 34, "magnetic_order": "none"}, "notes_on_the_results": {"notes": ["Within 1.5 eV of the Fermi level the density of states, per eV and atom and averaged over about 0.1 eV, is highest (0.58) at +1.15 eV. Within 1.5 eV of the Fermi level it is lowest (0.18) at +0.80 eV."]}, "run_times": {"this_property": ["Our DFT code, r²SCAN single point with density of states, 2 runs (10 atoms, 192 k-points, 1,176-point k-mesh for the density of states): 31 to 39 s each on 16 vCPUs (AMD EPYC).", "Of these, the runs added for the analysis of the shells (methods run: r²SCAN) used 8.3 vCPU-minutes.", "Of these, the runs added for the analysis of the Fermi level (methods run: r²SCAN) used 10 vCPU-minutes.", "A calculation may also rest on runs that weren't added for it."]}}